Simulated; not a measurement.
{"formula": "LiAl3", "space_group": "Pm-3m", "property": "surface energy and work function", "of": {"face": "(1 0 0)", "terminations": ["2 Al, with LiAl at 2.00 Å beneath it as cut", "LiAl, with 2 Al at 2.00 Å beneath it as cut"]}, "method": {"name": "r²SCAN on a slab", "program": "dft", "known_error": "In our r²SCAN tests, work functions were 0.2 eV too low on average and up to 0.7 (37 faces of 16 crystals), and five elements' mean surface energies within 21% of measurement; compounds' are untested."}, "notes": ["The surface stress is rough: in our test on one face of a metal, it went from 0.8 to 1.9 N/m with the mesh and the thickness.", "The cut breaks 25.0 Al–Al (2.83 Å) and 25.0 Li–Al (2.83 Å) bonds per nm², for the two new faces together.", "The slab's two sides differ, so its energy and stress are their means, and any pair of numbers is in the order of the terminations.", "The slab is bare and stoichiometric. A learned potential (PET-OMat) chose its cut and starting positions, from which r²SCAN relaxed it, with its middle held. A reconstruction may have been missed, and no other thickness was tried."], "structure": {"cell": {"a": 4}, "sites": [["Li", "1a", 0, 0, 0], ["Al", "3c", 0, 0.5, 0.5]], "relaxed_in": "r²SCAN", "starting_structure": "a calculated one from the Materials Project", "slab": {"atoms": 16, "thickness_A": 16.0, "surface_cell": {"a": 4.0, "b": 4.0, "gamma": 90.0}}}, "values": {"mean_surface_energy_J_per_m2": 1.02, "work_function_eV": [4.45, 3.98], "mean_tensile_surface_stress_averaged_over_directions_N_per_m": 1.3, "outer_atoms_move_out_from_slab_middle_A": [{"Al": 0.0}, {"Li": 0.25, "Al": -0.11}]}, "ground_state": {"method": "r²SCAN", "program": "dft", "energy_above_hull_meV_per_atom": 12, "magnetic_order": "none"}, "notes_on_the_results": {"notes": ["Another cut of this face gives 1.12 J/m²."]}, "run_times": {"this_property": ["The learned potential PET-OMat, first guess at the structure, which DFT may not use (4 atoms): 10 s on 4 vCPUs (AMD EPYC).", "The learned potential PET-OMat, screening and relaxations of candidate slabs, 3 runs (at most 112 atoms): from 28 s (1 face) to 79 s (8 faces) on 16 vCPUs, summing to 2.6 min.", "r²SCAN relaxation in a fixed cell (28 atoms, 49 k-points, cell with vacuum, 4 steps): 11 s on 16 vCPUs (Intel Xeon).", "r²SCAN single point (28 atoms, 100 k-points, cell with vacuum): 11 s on 16 vCPUs (Intel Xeon).", "r²SCAN single point, 2 runs (4 atoms): 5 s (3,332 k-points) and 8 s (2,900 k-points) on 4 vCPUs (AMD EPYC).", "r²SCAN single point (8 atoms, 1,610 k-points): 3 s on one H100 GPU.", "r²SCAN relaxation in a fixed cell, 5 runs (cell with vacuum): from 8 s (16 atoms, 81 k-points, 4 steps) to 32 s (48 atoms, 35 k-points, 4 steps) on 16 vCPUs (AMD EPYC), summing to 93 s.", "r²SCAN single point, 3 runs: from 13 s (4 atoms, 3,220 k-points) to 28 s (16 atoms, 196 k-points, cell with vacuum) on 4 vCPUs (AMD EPYC), summing to 56 s.", "r²SCAN single point, 4 runs (cell with vacuum): from 20 s (24 atoms, 140 k-points) to 30 s (48 atoms, 70 k-points) on 16 vCPUs (AMD EPYC), summing to 99 s.", "Together these used 1.7 vCPU-hours and 3 s of an H100.", "These runs were for 6 cuts of its faces together."]}}